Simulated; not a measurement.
{"conductor": "Al (fcc)", "space_group": "Fm-3m (225)", "shape": "a free-standing wire along [111]", "atoms_in_the_bare_cut's_repeat": "Al151", "nominal_diameter_nm_at_r²SCAN's_lattice": 2.1, "series": ["The wires of Al (fcc) along [111]"], "about": "The ballistic conductance counts the channels that are open along the current, with the atoms at rest. It's the most that this perfect periodic structure could pass, with ideal contacts, and isn't a resistivity: a real line conducts far less once it's longer than a mean free path, and roughness can scatter its surface's states most.", "method": "Plane-wave PAW DFT in VASP, in r²SCAN, PBEsol and RPBE, at 450 eV, with the datasets Al, about 11 Å of vacuum and no dipole correction. The structure is r²SCAN's, and in PBEsol and RPBE it's scaled evenly to that method's own bulk volume, without being relaxed again. The self-consistent run, which gives the work function, has a Gaussian smearing of 0.06 eV, and k-points that span 60 Å or more. In its fixed potential we took the bands and their slopes at 30 k-points in r²SCAN, on a mesh that is 3 times as fine near the Fermi level. Our own script then continued each level linearly across its cell of that mesh, found the chemical potential at 300 K, and averaged the number of open channels over the electrons' energies. The bulk's values are calculated likewise, along the same direction. The nominal diameter and cross-section are those of a cylinder that holds the conductor's atoms at the bulk's mean volume for an atom. The excess energy is at 0 K, over as much of the bulk crystal as its atoms make. 1 fΩ m² is 10⁻¹⁵ Ω m², and one quantum is 77.5 µS.", "structure_found_by": "Of the round cuts of about this diameter through the crystal, we took the one that breaks the fewest bonds for its girth, by a count of bonds and not by DFT. It keeps r²SCAN's bulk lattice along its axis, in the shortest repeat. PBEsol relaxed all its atoms, both as cut and from a shaken start with no symmetry. The shaken one ended no lower, to within 33 meV, so r²SCAN then relaxed the other. Longer repeats and other packings weren't searched, so it needn't be the lowest form, and a real wire might reconstruct or break up. r²SCAN's relaxation has 0.1 eV of smearing, and k-points that span 40 Å or more. With those it also tried a start with parallel moments and one with mixed signs. No moment of 0.1 μB stayed that lowers the cell by 3 meV, so the final runs start with no spin.", "tests": "Our sums gave free electrons' exact conductance within 1% in one, two and three dimensions, but they can miscount at a node or a small gap, usually upwards, unless the mesh there is very fine. Several metals' bulk conductances are within about 1% of those that a second code, our DFT code, gave by another method, and CoSi's and CuAl2's within 3%. A finer mesh moved most tested bulks' by at most about 1%. In six wires, of Cu, Ru, Mo, NiAl, CoSi and NbAs, a cutoff of 600 eV, 5 Å more vacuum or denser k-points in the self-consistent run moved r²SCAN's conductance by at most 1.3%, its excess energy by 0.2% and its work function by 0.09 eV (2%). Two other settings matter more. ", "lab_check": "The conductance hasn't been checked against measurements. The work functions missed our check, on 24 clean faces of ten elements, in films of 1.5 nm or more, against Derry, Kern and Worth's recommended values (as arXiv:1902.07811 quotes them). On average r²SCAN's were 0.28 eV (5.9%) off, PBEsol's 0.20 eV (4.2%) and RPBE's 0.41 eV (8.7%), mostly too low, where our mark was 5%. Their changes between faces were 38 to 43% off, against a mark of 35%, though about 89% had the right sign.", "results": {"r²SCAN": {"ballistic_conductance_along": {"[111]": {"in_quanta_of_2e2_over_h": 30.5, "per_area_of_the_cross_section_per_fOhm_m2": 0.682, "the_bulk's_per_fOhm_m2": 1.41, "over_the_bulk's": 0.485, "quanta_with_the_chemical_potential_shifted_by_eV": {"-0.2": 27.8, "-0.1": 30.6, "+0.1": 29.4, "+0.2": 30.6}, "conductivity_over_the_bulk's_if_all_states_had_one_lifetime": 0.26}}, "density_of_states_at_the_chemical_potential_per_eV_and_atom_of_the_conductor": 0.447, "the_bulk's_density_of_states": 0.375, "work_function_eV": 4.15, "excess_energy_eV_per_atom": 0.216, "excess_energy_per_nominal_surface_J_m2": 1.15}, "PBEsol": {"lengths_scaled_by": 1.0072, "ballistic_conductance_along": {"[111]": {"in_quanta_of_2e2_over_h": 33.4, "per_area_of_the_cross_section_per_fOhm_m2": 0.735, "the_bulk's_per_fOhm_m2": 1.48, "over_the_bulk's": 0.498, "quanta_with_the_chemical_potential_shifted_by_eV": {"-0.2": 27.4, "-0.1": 30.6, "+0.1": 32.9, "+0.2": 31.5}, "conductivity_over_the_bulk's_if_all_states_had_one_lifetime": 0.266}}, "density_of_states_at_the_chemical_potential_per_eV_and_atom_of_the_conductor": 0.495, "the_bulk's_density_of_states": 0.405, "work_function_eV": 4.12, "excess_energy_eV_per_atom": 0.226, "excess_energy_per_nominal_surface_J_m2": 1.18}, "RPBE": {"lengths_scaled_by": 1.0187, "ballistic_conductance_along": {"[111]": {"in_quanta_of_2e2_over_h": 35.4, "per_area_of_the_cross_section_per_fOhm_m2": 0.763, "the_bulk's_per_fOhm_m2": 1.46, "over_the_bulk's": 0.523, "quanta_with_the_chemical_potential_shifted_by_eV": {"-0.2": 29.4, "-0.1": 29.3, "+0.1": 33.9, "+0.2": 32.7}, "conductivity_over_the_bulk's_if_all_states_had_one_lifetime": 0.266}}, "density_of_states_at_the_chemical_potential_per_eV_and_atom_of_the_conductor": 0.507, "the_bulk's_density_of_states": 0.411, "work_function_eV": 4.03, "excess_energy_eV_per_atom": 0.18, "excess_energy_per_nominal_surface_J_m2": 0.92}}, "agreement_on_the_conductance_per_area": {"[111]": {"range_across_methods_as_percent_of_their_mean": 11, "it_is": "below the bulk's in every method"}}, "inside_the_wire": {"about": "In r²SCAN. The shares of the conductance along [111] weigh each state by its projections on the atoms' spheres, which favour d orbitals.", "a_bond_joins_atoms_of_the_ideal_cut_within_A": 3.38, "percent_of_the_bulk's_bonds_lost": 13, "mean_change_in_a_bond's_length_percent": -0.4, "widest_distance_across_between_nuclei_A": 20.1, "percent_of_atoms_that_lost_a_bond": 44, "percent_of_the_conductance_on_those": 45}, "structure_in_r²SCAN": {"repeat_A": [[6.908, 0.0, 0.0]], "currents'_directions": {"[111]": [1.0, 0.0, 0.0]}, "atoms_A": [["Al", 0.0, 7.825, 13.553], ["Al", 4.601, 8.644, 14.972], ["Al", 2.307, 9.463, 13.553], ["Al", 2.307, 7.006, 12.135], ["Al", 4.601, 6.187, 13.553], ["Al", 2.307, 7.006, 14.972], ["Al", 4.601, 8.644, 12.135], ["Al", 0.0, 10.268, 14.964], ["Al", 0.0, 5.382, 12.143], ["Al", 0.0, 10.268, 12.143], ["Al", 0.0, 7.825, 10.732], ["Al", 0.0, 7.825, 16.374], ["Al", 0.0, 5.382, 14.964], ["Al", 4.615, 11.096, 13.553], ["Al", 4.615, 6.189, 10.72], ["Al", 2.293, 9.461, 16.386], ["Al", 2.293, 4.554, 13.553], ["Al", 4.615, 6.189, 16.386], ["Al", 2.293, 9.461, 10.721], ["Al", 2.315, 11.871, 12.14], ["Al", 2.315, 7.027, 9.343], ["Al", 2.315, 11.87, 14.967], ["Al", 2.315, 4.578, 10.757], ["Al", 4.593, 11.072, 16.35], ["Al", 4.593, 8.623, 17.764], ["Al", 2.315, 4.578, 16.35], ["Al", 4.593, 11.072, 10.757], ["Al", 4.593, 8.624, 9.343], ["Al", 4.593, 3.78, 12.14], ["Al", 4.593, 3.779, 14.967], ["Al", 2.315, 7.026, 17.764], ["Al", 0.021, 12.696, 13.553], ["Al", 0.021, 5.39, 9.335], ["Al", -0.021, 10.26, 17.772], ["Al", -0.021, 2.954, 13.553], ["Al", -0.021, 10.261, 9.335], ["Al", 0.021, 5.389, 17.772], ["Al", 0.0, 12.724, 16.382], ["Al", 0.0, 2.926, 10.725], ["Al", 0.0, 12.724, 10.725], ["Al", 0.0, 7.825, 7.897], ["Al", 0.0, 7.825, 19.21], ["Al", 0.0, 2.926, 16.381], ["Al", 4.625, 13.574, 12.145], ["Al", 4.625, 6.17, 7.87], ["Al", 4.625, 13.574, 14.962], ["Al", 4.625, 3.73, 9.278], ["Al", 2.283, 11.92, 17.828], ["Al", 2.283, 2.076, 12.145], ["Al", 2.283, 9.48, 19.237], ["Al", 2.283, 2.076, 14.962], ["Al", 2.283, 11.92, 9.279], ["Al", 2.283, 9.48, 7.87], ["Al", 4.625, 6.17, 19.237], ["Al", 4.625, 3.73, 17.828], ["Al", 2.341, 14.291, 13.553], ["Al", 2.341, 4.592, 7.954], ["Al", 4.567, 11.058, 19.153], ["Al", 4.567, 1.359, 13.553], ["Al", 2.341, 4.592, 19.153], ["Al", 4.567, 11.058, 7.954], ["Al", 4.591, 13.505, 9.371], ["Al", 2.317, 7.043, 6.543], ["Al", 4.591, 13.505, 17.736], ["Al", 4.591, 8.607, 20.563], ["Al", 4.591, 8.607, 6.543], ["Al", 2.317, 14.287, 10.726], ["Al", 2.318, 14.287, 16.381], ["Al", 2.317, 2.145, 9.371], ["Al", 4.591, 1.363, 10.726], ["Al", 4.591, 1.363, 16.381], ["Al", 2.318, 7.043, 20.563], ["Al", 2.318, 2.145, 17.736], ["Al", -0.058, 10.252, 6.545], ["Al", 0.058, 15.108, 12.151], ["Al", 0.058, 5.398, 6.545], ["Al", 0.058, 15.108, 14.956], ["Al", 0.058, 2.969, 7.947], ["Al", -0.058, 12.681, 19.159], ["Al", -0.058, 0.542, 12.15], ["Al", -0.058, 10.252, 20.562], ["Al", -0.058, 0.542, 14.956], ["Al", 0.058, 5.398, 20.562], ["Al", -0.058, 12.681, 7.948], ["Al", 0.058, 2.969, 19.159], ["Al", 4.677, 3.706, 6.419], ["Al", 2.231, 11.944, 20.687], ["Al", 2.231, 11.944, 6.42], ["Al", 4.677, 16.062, 13.553], ["Al", 2.231, -0.412, 13.553], ["Al", 4.677, 3.706, 20.687], ["Al", 0.0, 7.825, 5.062], ["Al", 0.0, 15.179, 17.799], ["Al", 0.0, 0.471, 9.307], ["Al", 0.0, 7.825, 22.045], ["Al", 0.0, 15.179, 9.308], ["Al", 0.0, 0.471, 17.799], ["Al", 2.228, 14.388, 7.798], ["Al", 4.68, 16.091, 10.748], ["Al", 4.681, 6.122, 4.992], ["Al", 4.68, 16.091, 16.359], ["Al", 4.68, 1.262, 7.798], ["Al", 2.228, 14.388, 19.309], ["Al", 2.228, -0.441, 10.748], ["Al", 2.228, 9.528, 22.115], ["Al", 4.68, 1.262, 19.309], ["Al", 2.228, 9.528, 4.992], ["Al", 2.228, -0.441, 16.359], ["Al", 4.68, 6.122, 22.115], ["Al", 2.389, 4.581, 5.181], ["Al", 4.519, -1.048, 12.177], ["Al", 4.519, 11.069, 21.926], ["Al", 4.519, 13.454, 6.557], ["Al", 4.519, 11.07, 5.181], ["Al", 2.389, 16.698, 12.177], ["Al", 2.389, 16.698, 14.93], ["Al", 2.389, 2.196, 6.557], ["Al", 4.519, 13.454, 20.55], ["Al", 4.519, -1.048, 14.93], ["Al", 2.389, 4.58, 21.926], ["Al", 2.389, 2.196, 20.549], ["Al", 0.137, 17.549, 13.553], ["Al", 0.137, 2.963, 5.132], ["Al", -0.137, 12.687, 21.974], ["Al", -0.137, -1.899, 13.553], ["Al", -0.137, 12.687, 5.132], ["Al", 0.137, 2.963, 21.974], ["Al", 4.572, 15.831, 7.958], ["Al", 4.572, 15.831, 19.149], ["Al", 4.572, 8.668, 23.284], ["Al", 4.572, 8.668, 3.822], ["Al", 2.336, 16.674, 9.418], ["Al", 2.336, 6.982, 3.822], ["Al", 2.336, 16.674, 17.689], ["Al", 2.336, -0.181, 7.958], ["Al", 4.572, -1.024, 9.418], ["Al", 4.572, -1.024, 17.689], ["Al", 2.336, 6.982, 23.284], ["Al", 2.336, -0.181, 19.149], ["Al", 0.134, 17.519, 16.273], ["Al", -0.134, -1.869, 10.833], ["Al", -0.134, 15.028, 6.518], ["Al", -0.134, 10.317, 3.798], ["Al", 0.134, 17.519, 10.833], ["Al", 0.134, 5.334, 3.798], ["Al", 0.134, 0.622, 6.518], ["Al", -0.134, 15.028, 20.589], ["Al", -0.134, 10.316, 23.309], ["Al", -0.134, -1.869, 16.273], ["Al", 0.134, 5.333, 23.308], ["Al", 0.134, 0.622, 20.588]]}, "run_times": ["r²SCAN relaxation of a bulk crystal, in VASP, 2 runs (1 atoms): 12 to 28 s each on 16 vCPUs (AMD EPYC).", "r²SCAN bands of a bulk crystal, in VASP (1 atoms): 173 s on 16 vCPUs (AMD EPYC).", "PBEsol relaxation of a bulk crystal, in VASP, 2 runs (1 atoms): 6 to 7 s each on 16 vCPUs (AMD EPYC).", "PBEsol bands of a bulk crystal, in VASP (1 atoms): 65 s on 16 vCPUs (AMD EPYC).", "RPBE relaxation of a bulk crystal, in VASP, 2 runs (1 atoms): 6 to 8 s each on 16 vCPUs (AMD EPYC).", "RPBE bands of a bulk crystal, in VASP (1 atoms): 56 s on 16 vCPUs (AMD EPYC).", "PBEsol relaxation of a wire, in VASP, 2 runs (151 atoms): 6,643 to 6,788 s each on 32 vCPUs (AMD EPYC).", "r²SCAN relaxation of a wire, in VASP (151 atoms): 11,672 s on 32 vCPUs (AMD EPYC).", "r²SCAN single point of a wire, in VASP, 2 runs (151 atoms): 10,049 to 10,797 s each on 32 vCPUs (AMD EPYC, Intel Xeon).", "r²SCAN bands of a wire, in VASP (151 atoms): 27,578 s on 32 vCPUs (AMD EPYC).", "r²SCAN single point of a bulk crystal, in VASP (1 atoms): 54 s on 16 vCPUs (AMD EPYC).", "PBEsol bands of a wire, in VASP (151 atoms): 17,713 s on 32 vCPUs (AMD EPYC).", "PBEsol single point of a bulk crystal, in VASP (1 atoms): 13 s on 16 vCPUs (AMD EPYC).", "RPBE bands of a wire, in VASP (151 atoms): 33,089 s on 32 vCPUs (AMD EPYC).", "RPBE single point of a bulk crystal, in VASP (1 atoms): 50 s on 16 vCPUs (AMD EPYC)."]}